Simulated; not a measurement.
{"formula": "Ba2IrAu3Sn4", "space_group": "P-4m2", "property": "Mössbauer parameters", "of": {"nucleus": "193Ir"}, "method": {"name": "r²SCAN", "program": "dft", "known_error": "These runs use's own PAW data, which differ from the ground state's."}, "notes": ["Spin–orbit coupling is left out, which can move the gradients at and beside Ir, Au and Sn. In our tests it moved some heavy elements' by next to nothing, and Bi's in Bi₂Se₃ by over half."], "structure": {"cell": {"a": 4.785, "c": 11.17}, "sites": [["Ba", "2g", 0, 0.5, 0.2426], ["Ir", "1a", 0, 0, 0], ["Au", "1b", 0.5, 0.5, 0], ["Au", "2g", 0, 0.5, 0.6357], ["Sn", "1c", 0.5, 0.5, 0.5], ["Sn", "1d", 0, 0, 0.5], ["Sn", "2g", 0, 0.5, 0.8853]], "relaxed_in": "r²SCAN", "starting_structure": "a calculated one from the Alexandria database"}, "values": {"sites": {"Ir": {"isomer_shift_mm_per_s": -0.44, "quadrupole_splitting_mm_per_s": 0.56, "Vzz_1e21_V_per_m2": 3.65, "asymmetry": 0, "Vzz_axis": "along c"}}}, "ground_state": {"method": "r²SCAN", "program": "dft", "energy_above_hull_meV_per_atom": 56, "magnetic_order": "none"}, "notes_on_the_results": {"notes": ["The parameters are for atoms at rest. Velocities are for the γ ray of 73 keV. The splitting has the sign of eQVzz, for the ground level's tabulated quadrupole moment Q of +751 mb (Stone, IAEA, INDC(NDS)-0833, 2021).", "At Ir, a coarser mesh of k-points changes the quadrupole splitting by 0.07 mm/s.", "By Löwdin's projections in the DFT code, Ir's d orbitals hold 8.28 electrons, and dxy + dx²−y² − (dxz + dyz)/2 − dz² is −0.09, with z along the axis of Vzz. These counts move charge from anions to cations, so they compare only between sites with like neighbours, and to about 0.03 electron. A positive imbalance makes Vzz more positive, but uneven p orbitals, which aren't counted, often outweigh it.", "The isomer shift is against Ir metal, from the density at the nucleus by a straight line that is fitted to the measured shifts of 7 sites. So few sites make the known error itself unsure, and five of them are complex ions, which we calculated in salts of our own choice."]}, "run_times": {"this_property": ["r²SCAN single point with electric field gradients (10 atoms, 1,440 k-points): 2.3 min on 4 vCPUs (Intel Xeon).", "r²SCAN single point with electric field gradients on a coarser k-mesh as a check (10 atoms, 726 k-points): 61 s on 4 vCPUs (Intel Xeon).", "r²SCAN single point (10 atoms, 384 k-points): 65 s on 4 vCPUs (Intel Xeon).", "Together these used 18 vCPU-minutes."]}}